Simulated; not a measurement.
{"formula": "Yb2MgSi2", "space_group": "P4/mbm", "property": "surface energy and work function", "of": {"face": "(1 1 0)", "termination": "half a plane of Mg, with Yb at 0.75 Å beneath it as cut"}, "method": {"name": "r²SCAN on a slab", "program": "dft", "known_error": "In our r²SCAN tests on four faces of Fe and Ni, work functions were 0.25 to 1.0 eV too low, and Fe's mean surface energy matched measurement; other magnets' are untested."}, "notes": ["The slab was started in the crystal's magnetic order, and no other was tried at the face.", "Its f electrons can settle in other orbitals than the crystal's, which isn't checked directly. In our tests that moved a metal's surface energy by about 0.1 J/m², and made an oxide's far too high.", "The surface stress is rough: in our test on one face of a metal, it went from 0.8 to 1.9 N/m with the mesh and the thickness.", "The moments are sizes, for each element's outermost atoms, however deep those lie. Each is within a sphere whose radius is about 0.4 of its atom's shortest bond, so a change in that bond at the face changes the value by that alone.", "The cut leaves half of one plane on each side, and a face that ends in a whole plane can have very different values.", "The cut breaks 18.6 Yb–Mg (3.39 Å), 9.3 Mg–Si (2.86 Å) and 9.3 Yb–Si (2.98 Å) bonds per nm², for the two new faces together.", "The slab is bare and stoichiometric. A learned potential (PET-OMat) chose its cut and starting positions, from which r²SCAN relaxed it. A reconstruction may have been missed, and no other thickness was tried.", "The values leave out spin–orbit coupling.", "The remaining notes are on the crystal's structure and ground state.", "r²SCAN binds trivalent Yb too weakly, by about 0.6 eV for each Yb atom beyond its usual error, and divalent YbCl₂ by 0.4, in our tests against measurement. It also puts Yb's filled 4f levels too high, which narrows the gap of a compound of divalent Yb or closes it."], "caution": "The crystal's structure or ground state is in some doubt; see the notes after the results.", "values": {"surface_energy_J_per_m2": 1.22, "work_function_eV": 3.46, "tensile_surface_stress_averaged_over_directions_N_per_m": 0.6, "outer_atoms_move_out_from_slab_middle_A": {"Mg": -0.07}, "moment_within_spheres_of_topmost_atoms_μB": {"Yb": 0.13}, "their_moment_within_spheres_in_the_crystal_μB": {"Yb": 0.32}}, "structure": {"cell": {"a": 7.148, "c": 4.251}, "sites": [["Yb", "4g", 0.1761, 0.6761, 0], ["Mg", "2b", 0, 0, 0.5], ["Si", "4h", 0.383, 0.883, 0.5]], "relaxed_in": "r²SCAN", "starting_structure": "a calculated one from the Materials Project", "slab": {"atoms": 30, "thickness_A": 15.2, "surface_cell": {"a": 4.25, "b": 10.11, "gamma": 90.0}}}, "ground_state": {"method": "r²SCAN", "program": "dft", "energy_above_hull_meV_per_atom": 17, "magnetic_order": "antiferromagnetic"}, "notes_on_the_results": {"notes": ["Another cut of this face gives 1.23 J/m², as the mean of its two sides.", "The remaining notes are on the crystal's structure and ground state.", "DFT often gives a metal weak moments that the real one lacks, so this one's may not be real.", "Spin–orbit coupling takes the ground state's density of states at the Fermi level from 1.47 to 2.13 per eV per atom. So large a change may come from a sharp peak, and is then unreliable.", "Spin–orbit coupling takes the ground state's largest spin moment from 0.32 to 0.21 μB."]}, "run_times": {"this_property": ["The learned potential PET-OMat, first guess at the structure, which DFT may not use (10 atoms): 8 s on 4 vCPUs (Intel Xeon).", "The learned potential PET-OMat, screening and relaxations of candidate slabs, 3 runs (at most 96 atoms): from 39 s (1 face) to 1.8 min (12 faces) on 16 vCPUs (AMD EPYC), summing to 3.1 min.", "r²SCAN relaxation in a fixed cell, 5 runs (spin-polarised, cell with vacuum): from 3.7 min (20 atoms, 54 k-points, 5 steps) to 12 min (40 atoms, 27 k-points, 6 steps) on 16 vCPUs (Intel Xeon), summing to 41 min.", "r²SCAN single point, 9 runs (spin-polarised): from 74 s (10 atoms, 1,040 k-points) to 30 min (30 atoms, 78 k-points, cell with vacuum) on 16 vCPUs, summing to 77 min.", "Together these used 32 vCPU-hours.", "These runs were for 5 cuts of its faces together."]}}